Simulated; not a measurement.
{"formula": "ScPd2Au", "space_group": "P4/mmm", "property": "Mössbauer parameters", "of": {"nucleus": "197Au"}, "method": {"name": "r²SCAN", "program": "dft", "known_error": "Those of linear gold(I) were 11 to 38% too small, and those of square-planar gold(III) up to 1.9 mm/s off, most of all where the measured one is near zero."}, "notes": ["Spin–orbit coupling is left out, which can move the gradients at and beside Au. In our tests it moved some heavy elements' by next to nothing, and Bi's in Bi₂Se₃ by over half.", "The line was fitted to shifts from −1.47 to +2.45 mm/s, so one outside that range may be further off."], "structure": {"cell": {"a": 4.076, "c": 3.907}, "sites": [["Sc", "1a", 0, 0, 0], ["Pd", "2e", 0, 0.5, 0.5], ["Au", "1c", 0.5, 0.5, 0]], "relaxed_in": "r²SCAN", "starting_structure": "a calculated one from the Open Quantum Materials Database"}, "values": {"sites": {"Au": {"isomer_shift_mm_per_s": null, "quadrupole_splitting_mm_per_s": -1.3, "Vzz_1e21_V_per_m2": -12.3, "asymmetry": 0, "Vzz_axis": "along c"}}}, "ground_state": {"method": "r²SCAN", "program": "dft", "energy_above_hull_meV_per_atom": 0, "magnetic_order": "none"}, "notes_on_the_results": {"notes": ["The parameters are for atoms at rest. Velocities are for the γ ray of 77.3 keV. The splitting has the sign of eQVzz, for the ground level's tabulated quadrupole moment Q of +547 mb (Stone, IAEA, INDC(NDS)-0833, 2021).", "At Au the isomer shift comes out as +3.22 mm/s.", "By Löwdin's projections in the DFT code, Au's d orbitals hold 9.62 electrons, and dxy + dx²−y² − (dxz + dyz)/2 − dz² is −0.03, with z along the axis of Vzz. These counts move charge from anions to cations, so they compare only between sites with like neighbours, and to about 0.03 electron. A positive imbalance makes Vzz more positive, but uneven p orbitals, which aren't counted, often outweigh it.", "The isomer shift is against a source in Pt, from the density at the nucleus by a straight line that is fitted to the measured shifts of 12 sites. It misses those by nearly a fifth of their range, so the shift isn't given as a value."]}, "run_times": {"this_property": ["r²SCAN single point with electric field gradients (4 atoms, 15,200 k-points): 2.4 min on 4 vCPUs (Intel Xeon).", "r²SCAN single point with electric field gradients on a coarser k-mesh as a check (4 atoms, 5,880 k-points): 56 s on 4 vCPUs (Intel Xeon).", "r²SCAN single point (4 atoms, 3,168 k-points): 20 s on 4 vCPUs (AMD EPYC).", "Together these used 15 vCPU-minutes."]}}